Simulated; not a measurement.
{"step": "SiHBr2* → SiBr2* + H*", "face": "C54-TiSi₂(131)", "about": "Part of a network of reactions for the thermal atomic layer deposition of TiSi2 on itself. The slab was cut from the crystal at rev-vdW-DF2's lattice (a = 4.805, b = 8.267, c = 8.541 Å), and is 7.5 Å thick, with its lowest 50% of atoms held and Si and Ti outermost. In rev-vdW-DF2 its surface energy is 10% above that of the lowest face that was tried, (111), at chemical potentials midway between those of the film's equilibria with its two neighbouring solids. In rev-vdW-DF2's tests of this slab with Cl, CO and an adatom, a finer k-mesh than the energies' moved an energy of adsorption by up to 0.01 eV (0.8%), a wider cell (where the site was the same) by 0.008 eV (0.5%), and more held layers by 0.01 eV (0.7%), where the percentages are of those energies' mean size. By rev-vdW-DF2's static energies this ending would take up more Si even at the film's Si-poor limit, so a lone fragment here binds to a face that would probably be partly covered. The film is taken to be this form of the crystal, though it may grow in another, or be amorphous.", "method": "Plane-wave PAW DFT in our DFT code. rev-vdW-DF2 made the structures and vibrations, from starts that learned potentials proposed, and r²SCAN+rVV10, optB88-vdW and RPBE are single points on those structures. optB88-vdW is close kin to rev-vdW-DF2, so their agreement shows little, and RPBE has no dispersion, so it binds large fragments too weakly. A star marks what is adsorbed. Each fragment is alone in its cell on a clean face, where a film that grows is crowded and rough. Energies are electronic, with no zero-point energy unless they say so. The slab is Ti24Si48, with its lowest 36 atoms held, in a cell of 1.11 nm² by 25 Å, with a dipole correction. Its k-mesh is 2×2 shifted for structures and 3×3 shifted for energies, which are extrapolated from a Gaussian smearing of 0.2 eV. Each energy had a search for lower electronic states. rev-vdW-DF2's also tested for a magnet, and the other methods have spin only where it found one. Wavenumbers are with the slab held still, so by the reduced mass the stretch of a bond to one of its atoms is too low, by up to about half where that atom is much the lighter. Reactants and products are each at their lowest found, and apart, from runs that aren't among those timed here. Atoms count as bonded within 1.22 times the sum of their covalent radii plus 0.1 Å, and hollows of different stacking aren't told apart.", "search": "The learned potential PET-MAD began 18 scans and 40 guesses with the bonds half made, and refined the lowest, which it also tried at 24 other places. Another learned potential climbed from 32 copies of the lowest tops. DFT tried 3 of the lowest paths, and a lower one may exist. Moves between sites and conformers are taken to be faster than the step. One calculator jumped between all these structures, which is the likely cause of any warning on its trajectory's energy.", "known_errors": ["Against 15 barriers of small molecules on Ru, Rh, Ir and NiAl, derived from measurements (three are those of functionals that match molecular beams, one of them RPBE), the mean absolute error was 0.41 eV (46% of the mean size) in rev-vdW-DF2, 0.50 (55%) in r²SCAN+rVV10, 0.35 (39%) in optB88-vdW and 0.16 (18%) in RPBE. On average rev-vdW-DF2 put the 7 from the gas 0.56 eV (77%) too low, the 5 splittings on the surface 0.29 eV (31%) too low and the 3 recombinations 0.28 eV (22%) too high. In rev-vdW-DF2, 29 differences between them of over 0.2 eV (0.87 on average) were 58% off, and 86% had the right sign. So rev-vdW-DF2 missed our pass mark (0.2 eV and 25%, with differences under 50% off and 85% right in sign). RPBE met it. Trends between faces are barely tested. No measured case had a halogen, a precursor or a large ligand, or was on Mo or a silicide.", "A random 162 steps were searched again on PET-MAD alone, about three times as hard and from another seed. In rev-vdW-DF2 its top was over 0.1 eV lower (about 14% of a typical barrier) in 24, and that much higher in 11. Only 10 of the lower ones were converged saddles that lead to the products, and those were at most 0.5 eV lower.", "As a test of the program alone, VASP made r²SCAN+rVV10 single points on the same structures for 1099 steps of smaller fragments without spin. Its barriers differed from our DFT code's by a mean 0.004 eV (0.6% of their mean size), and by at most 0.03."], "outcome": "The top is a saddle that was converged on DFT's forces, with a negative curvature along its mode. DFT relaxations from its two sides gave the structures before and after it. Those could stop at 0.05 eV/Å, so either may be a shelf and no true minimum.", "top_above_the_reactants_eV": {"rev-vdW-DF2": 0.76, "r²SCAN+rVV10": 0.79, "optB88-vdW": 0.82, "RPBE": 0.63, "range": "0.19 eV, 25% of their mean size (0.06 eV without RPBE)"}, "rates": {"about": "By transition-state theory, at kT/h over the highest in free energy of the top and the two sides, with no tunnelling, diffusion or count of equivalent paths. Where two fragments meet, a constant is per site, and is to be multiplied by both coverages. The adsorbate's atoms vibrate harmonically on a rigid slab, with imaginary modes and those under 50 cm⁻¹ raised to that, which understates the entropy of what is loosely bound.", "°C": [200, 300, 400], "forward": {"rev-vdW-DF2_zero_point_change_to_the_top_eV": -0.08, "rev-vdW-DF2_prefactor_over_the_top_at_300_°C_per_s": "7.0e+12", "log10_rate_constant_per_s": {"rev-vdW-DF2": [5.5, 6.8, 7.7], "r²SCAN+rVV10": [5.2, 6.6, 7.6], "optB88-vdW": [4.9, 6.3, 7.3], "RPBE": [6.9, 8.0, 8.7], "range": [2.0, 1.7, 1.4], "range_without_RPBE": [0.6, 0.5, 0.4]}}}, "in_rev-vdW-DF2": {"apart": {"SiHBr2*": "Br to 1 Ti (×2); Si to 1 Si and 2 Ti", "H*": "H to 2 Ti"}, "along_the_path": {"before": {"eV_against_the_top_on_the_structures_mesh": -0.46, "parting_Si2–H3_Å": 1.61, "bonded": "Br to 1 Ti; Si to 1 Si and 2 Ti; H to 1 Ti"}, "top": {"eV_against_the_top_on_the_structures_mesh": 0.0, "parting_Si2–H3_Å": 2.19, "bonded": "Br to 1 Ti; Si to 2 Si and 2 Ti; H to 1 Ti"}, "after": {"eV_against_the_top_on_the_structures_mesh": -0.06, "parting_Si2–H3_Å": 2.68, "bonded": "Br to 1 Ti; Si to 2 Si and 2 Ti; H to 1 Si and 1 Ti"}}, "at_the_top": {"bonds_to_the_slab_Å": {"Br1–Ti(s)": [2.62], "Si2–Ti(s)": [2.6, 2.66], "Si2–Si(s)": [2.65, 2.88], "H3–Ti(s)": [1.88]}, "own_bonds_Å": {"Br1–Si2": 2.46, "Si2–Br4": 2.29}, "bader_charge_e": -0.91, "bader_charges_e": {"Br1": -0.56, "Si2": 0.67, "H3": -0.4, "Br4": -0.62}, "work_function_eV": {"clean": 4.38, "with_it": 4.87}, "d_band_centre_of_the_bonded_atoms_when_clean_eV": 1.04, "largest_move_of_a_slab_atom_Å": 0.24, "wavenumbers_cm-1": "659i 24 45 65 78 120 131 196 262 379 618 1289", "structure_Å": "Br1 0.00 0.00 2.39; Si2 2.26 0.50 1.56; H3 1.34 2.45 1.18; Br4 3.23 0.78 3.60; Ti(s) -0.90 -0.67 0.02; Si(s) 1.14 0.56 -0.84; Ti(s) 3.64 -0.43 -0.53; Ti(s) 2.74 2.47 -0.07; Si(s) 1.58 -1.84 0.03"}}, "notes": ["SiBr2* has no energy, as it relaxed to SiBr* + Br*."], "run_times": ["a search for a fragment's poses with the learned potential PET-MAD (76 atoms): 359 s on 16 vCPUs (Intel Xeon).", "a search for a step's saddles with the learned potential PET-MAD (76 atoms): 1,507 s on 16 vCPUs (AMD EPYC).", "rev-vdW-DF2 search for a saddle and its ends in our DFT code, with the learned potential PET-MAD choosing the steps, 2 runs (76 atoms): 220 to 801 s each on 16 vCPUs (AMD EPYC, Intel Xeon).", "rev-vdW-DF2 relaxation of a slab in our DFT code (72 atoms): 31 s on 16 vCPUs (AMD EPYC).", "rev-vdW-DF2 single point on a slab in our DFT code, with a search for lower electronic states, 3 runs (72 to 76 atoms): 14 to 353 s each on 16 vCPUs (AMD EPYC, Intel Xeon).", "r²SCAN+rVV10 single point on a slab in our DFT code, with a search for lower electronic states, 2 runs (72 to 76 atoms): 75 to 104 s each on 16 vCPUs (AMD EPYC).", "optB88-vdW single point on a slab in our DFT code, with a search for lower electronic states, 2 runs (72 to 76 atoms): 31 to 112 s each on 16 vCPUs (AMD EPYC, Intel Xeon).", "RPBE single point on a slab in our DFT code, with a search for lower electronic states, 2 runs (72 to 76 atoms): 40 to 59 s each on 16 vCPUs (AMD EPYC, Intel Xeon).", "searches for saddles and their ends with a learned potential, and not DFT (76 atoms): 28 s on one shared H100.", "rev-vdW-DF2 force constants of an adsorbate by finite differences in our DFT code (76 atoms): 410 s on 16 vCPUs (Intel Xeon)."]}